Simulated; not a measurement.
{"series": "A molecule breaks one of a surface atom's bonds (the proton's relay: none; the surface: Ge(110), with one H on each top Ge atom; the site: 1; the bond: to H; the atom's end groups: H; the atom's bonds to the solid: 3)", "what_changes": "the etchant", "about": "These values are gathered from the members' own records, and the series may have further members that aren't given here. A pair of members is compared in the methods that have both. The methods disagree on it if two put it in opposite orders, each by more than any stated margin, and it's otherwise too close to tell if one is within that margin. Signs are counted likewise. A percentage is null where the mean size is within the margin. Agreement between methods doesn't show that they're right.", "quantities": [{"quantity": "the barrier from the lowest earlier minimum on the surface to the saddle, in eV", "methods_and_checks": [{"for": ["Br₂", "Cl₂", "F₂"], "about": "Plane-wave PAW DFT on slabs in VASP 6.6.1, with no zero-point terms. A learned potential proposed the structures, r²SCAN+rVV10 converged them, and any other method is a single point on those. Where 17 saddles from the same search were set against experiments, mostly for small molecules on silicon and metals, r²SCAN+rVV10's energy from the gas was off by 0.38 eV on average (70% of their mean size), and too low in 16. Against seven measured activation energies of eliminations from silanes, halodisilanes and germanes in the gas, r²SCAN+rVV10 with zero-point terms was off by 0.18 eV on average (8%), and missed our mark on the changes between like reactions (0.28 eV off, or about 100% of their mean size). On those molecules ωB97M-V (7%) and CCSD(T) (5%) met our marks. The highest step of one atom's removal didn't predict the measured activation energies of eight whole etches of Si and SiO₂, and missed our mark. Three of those, all by halogens or their atoms, had a stage for which no path to a stable product was found, and the other five were off by 0.8 eV on average (about 80%). These checks, and any counts of repeated searches, are from calculations in our DFT code, another code. The quickest 26 of 28 steps that were searched afresh in both codes had the same sort of outcome, though in one a search found only a part of the path. Their r²SCAN+rVV10 barriers and other energies differed by a mean 0.018 eV (under 2%), and by at most 0.05 eV but for two reaction energies (0.13 and 0.28 eV), whose searches probably found different products. The other 2 weren't compared. RPBE has no dispersion term, so can put a state that dispersion binds, as it does a large adsorbed molecule, far too high. The methods' agreement is therefore also counted without it."}, {"for": ["HBr", "HCl", "HF", "H₂O", "MeOH"], "about": "Plane-wave PAW DFT on slabs in VASP 6.6.1, with no zero-point terms. A learned potential proposed the structures, r²SCAN+rVV10 converged them, and any other method is a single point on those. Where 17 saddles from the same search were set against experiments, mostly for small molecules on silicon and metals, r²SCAN+rVV10's energy from the gas was off by 0.38 eV on average (70% of their mean size), and too low in 16. Against seven measured activation energies of eliminations from silanes, halodisilanes and germanes in the gas, r²SCAN+rVV10 with zero-point terms was off by 0.18 eV on average (8%), and missed our mark on the changes between like reactions (0.28 eV off, or about 100% of their mean size). On those molecules ωB97M-V (7%) and CCSD(T) (5%) met our marks. The highest step of one atom's removal didn't predict the measured activation energies of eight whole etches of Si and SiO₂, and missed our mark. Three of those, all by halogens or their atoms, had a stage for which no path to a stable product was found, and the other five were off by 0.8 eV on average (about 80%). These checks, and any counts of repeated searches, are from calculations in our DFT code, another code. The quickest 26 of 28 steps that were searched afresh in both codes had the same sort of outcome, though in one a search found only a part of the path. Their r²SCAN+rVV10 barriers and other energies differed by a mean 0.018 eV (under 2%), and by at most 0.05 eV but for two reaction energies (0.13 and 0.28 eV), whose searches probably found different products. The other 2 weren't compared. RPBE has no dispersion term, so can put a state that dispersion binds, as it does a large adsorbed molecule, far too high. The methods' agreement is therefore also counted without it. A value “on a cluster” is a hybrid's on the slab, corrected to the named method on a cluster that is cut from it, and so isn't independent of that hybrid's."}], "members": [{"member": "Br₂", "note": "No path was found."}, {"member": "Cl₂", "note": "No path was found."}, {"member": "F₂", "note": "No path was found. A search for the etchant's first reaction there has a record of its own."}, {"member": "HBr", "r²SCAN+rVV10": 1.13, "CCSD(T) on a cluster": 1.46, "HSE06-D3(BJ)": 1.2, "rev-vdW-DF2": 0.98, "RPBE": 1.13, "ωB97M-V on a cluster": 1.32}, {"member": "HCl", "note": "Its own record lists a doubt.", "r²SCAN+rVV10": 1.31, "CCSD(T) on a cluster": 1.66, "HSE06-D3(BJ)": 1.39, "rev-vdW-DF2": 1.18, "RPBE": 1.44, "ωB97M-V on a cluster": 1.52}, {"member": "HF", "r²SCAN+rVV10": 1.39, "CCSD(T) on a cluster": 1.81, "HSE06-D3(BJ)": 1.58, "rev-vdW-DF2": 1.28, "RPBE": 1.52, "ωB97M-V on a cluster": 1.62}, {"member": "H₂O", "r²SCAN+rVV10": 1.75, "CCSD(T) on a cluster": 2.13, "HSE06-D3(BJ)": 1.87, "rev-vdW-DF2": 1.64, "RPBE": 1.89, "ωB97M-V on a cluster": 1.99}, {"member": "MeOH", "r²SCAN+rVV10": 1.71, "CCSD(T) on a cluster": 2.02, "HSE06-D3(BJ)": 1.81, "rev-vdW-DF2": 1.59, "RPBE": 1.89, "ωB97M-V on a cluster": 1.94}], "agreement": {"margin": 0.03, "all methods but CCSD(T) on a cluster and RPBE and ωB97M-V on a cluster": {"on_each_member's_sign": {"agree": 5, "disagree": 0}, "on_each_pair's_order": {"agree": 10, "disagree": 0}}, "all methods": {"on_each_member's_sign": {"agree": 5, "disagree": 0}, "on_each_pair's_order": {"agree": 9, "disagree": 0, "too_close_to_tell": 1}}, "HSE06-D3(BJ) against r²SCAN+rVV10": {"on_each_member's_sign": {"agree": 5, "disagree": 0}, "on_each_pair's_order": {"agree": 10, "disagree": 0}, "mean_difference": 0.112, "mean_absolute_difference_as_percent_of_the_mean_size": 7.7, "mean_absolute_difference_in_changes_between_members_as_percent_of_their_mean_size": 17.1}, "rev-vdW-DF2 against r²SCAN+rVV10": {"on_each_member's_sign": {"agree": 5, "disagree": 0}, "on_each_pair's_order": {"agree": 10, "disagree": 0}, "mean_difference": -0.124, "mean_absolute_difference_as_percent_of_the_mean_size": 8.5, "mean_absolute_difference_in_changes_between_members_as_percent_of_their_mean_size": 6.1}, "CCSD(T) on a cluster against r²SCAN+rVV10": {"on_each_member's_sign": {"agree": 5, "disagree": 0}, "on_each_pair's_order": {"agree": 10, "disagree": 0}, "mean_difference": 0.358, "mean_absolute_difference_as_percent_of_the_mean_size": 24.6, "mean_absolute_difference_in_changes_between_members_as_percent_of_their_mean_size": 16.5}, "RPBE against r²SCAN+rVV10": {"on_each_member's_sign": {"agree": 5, "disagree": 0}, "on_each_pair's_order": {"agree": 9, "disagree": 0, "too_close_to_tell": 1}, "mean_difference": 0.116, "mean_absolute_difference_as_percent_of_the_mean_size": 8.0, "mean_absolute_difference_in_changes_between_members_as_percent_of_their_mean_size": 22.6}, "ωB97M-V on a cluster against r²SCAN+rVV10": {"on_each_member's_sign": {"agree": 5, "disagree": 0}, "on_each_pair's_order": {"agree": 10, "disagree": 0}, "mean_difference": 0.22, "mean_absolute_difference_as_percent_of_the_mean_size": 15.1, "mean_absolute_difference_in_changes_between_members_as_percent_of_their_mean_size": 7.3}}}, {"quantity": "the largest rise on the whole way from the reactants to the products, any desorption included, in eV", "methods_and_checks": [{"for": ["Br₂", "Cl₂", "F₂"], "about": "Plane-wave PAW DFT on slabs in VASP 6.6.1, with no zero-point terms. A learned potential proposed the structures, r²SCAN+rVV10 converged them, and any other method is a single point on those. Where 17 saddles from the same search were set against experiments, mostly for small molecules on silicon and metals, r²SCAN+rVV10's energy from the gas was off by 0.38 eV on average (70% of their mean size), and too low in 16. Against seven measured activation energies of eliminations from silanes, halodisilanes and germanes in the gas, r²SCAN+rVV10 with zero-point terms was off by 0.18 eV on average (8%), and missed our mark on the changes between like reactions (0.28 eV off, or about 100% of their mean size). On those molecules ωB97M-V (7%) and CCSD(T) (5%) met our marks. The highest step of one atom's removal didn't predict the measured activation energies of eight whole etches of Si and SiO₂, and missed our mark. Three of those, all by halogens or their atoms, had a stage for which no path to a stable product was found, and the other five were off by 0.8 eV on average (about 80%). These checks, and any counts of repeated searches, are from calculations in our DFT code, another code. The quickest 26 of 28 steps that were searched afresh in both codes had the same sort of outcome, though in one a search found only a part of the path. Their r²SCAN+rVV10 barriers and other energies differed by a mean 0.018 eV (under 2%), and by at most 0.05 eV but for two reaction energies (0.13 and 0.28 eV), whose searches probably found different products. The other 2 weren't compared. RPBE has no dispersion term, so can put a state that dispersion binds, as it does a large adsorbed molecule, far too high. The methods' agreement is therefore also counted without it."}, {"for": ["HBr", "HCl", "HF", "H₂O", "MeOH"], "about": "Plane-wave PAW DFT on slabs in VASP 6.6.1, with no zero-point terms. A learned potential proposed the structures, r²SCAN+rVV10 converged them, and any other method is a single point on those. Where 17 saddles from the same search were set against experiments, mostly for small molecules on silicon and metals, r²SCAN+rVV10's energy from the gas was off by 0.38 eV on average (70% of their mean size), and too low in 16. Against seven measured activation energies of eliminations from silanes, halodisilanes and germanes in the gas, r²SCAN+rVV10 with zero-point terms was off by 0.18 eV on average (8%), and missed our mark on the changes between like reactions (0.28 eV off, or about 100% of their mean size). On those molecules ωB97M-V (7%) and CCSD(T) (5%) met our marks. The highest step of one atom's removal didn't predict the measured activation energies of eight whole etches of Si and SiO₂, and missed our mark. Three of those, all by halogens or their atoms, had a stage for which no path to a stable product was found, and the other five were off by 0.8 eV on average (about 80%). These checks, and any counts of repeated searches, are from calculations in our DFT code, another code. The quickest 26 of 28 steps that were searched afresh in both codes had the same sort of outcome, though in one a search found only a part of the path. Their r²SCAN+rVV10 barriers and other energies differed by a mean 0.018 eV (under 2%), and by at most 0.05 eV but for two reaction energies (0.13 and 0.28 eV), whose searches probably found different products. The other 2 weren't compared. RPBE has no dispersion term, so can put a state that dispersion binds, as it does a large adsorbed molecule, far too high. The methods' agreement is therefore also counted without it. A value “on a cluster” is a hybrid's on the slab, corrected to the named method on a cluster that is cut from it, and so isn't independent of that hybrid's."}], "members": [{"member": "Br₂", "note": "No path was found."}, {"member": "Cl₂", "note": "No path was found."}, {"member": "F₂", "note": "No path was found. A search for the etchant's first reaction there has a record of its own."}, {"member": "HBr", "r²SCAN+rVV10": 1.13, "CCSD(T) on a cluster": 1.46, "HSE06-D3(BJ)": 1.2, "rev-vdW-DF2": 0.98, "RPBE": 1.19, "ωB97M-V on a cluster": 1.32}, {"member": "HCl", "note": "Its own record lists a doubt.", "r²SCAN+rVV10": 1.31, "CCSD(T) on a cluster": 1.66, "HSE06-D3(BJ)": 1.39, "rev-vdW-DF2": 1.18, "RPBE": 1.44, "ωB97M-V on a cluster": 1.52}, {"member": "HF", "r²SCAN+rVV10": 1.39, "CCSD(T) on a cluster": 1.81, "HSE06-D3(BJ)": 1.58, "rev-vdW-DF2": 1.28, "RPBE": 1.52, "ωB97M-V on a cluster": 1.62}, {"member": "H₂O", "r²SCAN+rVV10": 1.75, "CCSD(T) on a cluster": 2.13, "HSE06-D3(BJ)": 1.87, "rev-vdW-DF2": 1.64, "RPBE": 1.95, "ωB97M-V on a cluster": 1.99}, {"member": "MeOH", "r²SCAN+rVV10": 1.71, "CCSD(T) on a cluster": 2.02, "HSE06-D3(BJ)": 1.81, "rev-vdW-DF2": 1.59, "RPBE": 1.98, "ωB97M-V on a cluster": 1.94}], "agreement": {"margin": 0.03, "all methods but CCSD(T) on a cluster and RPBE and ωB97M-V on a cluster": {"on_each_member's_sign": {"agree": 5, "disagree": 0}, "on_each_pair's_order": {"agree": 10, "disagree": 0}}, "all methods": {"on_each_member's_sign": {"agree": 5, "disagree": 0}, "on_each_pair's_order": {"agree": 9, "disagree": 0, "too_close_to_tell": 1}}, "HSE06-D3(BJ) against r²SCAN+rVV10": {"on_each_member's_sign": {"agree": 5, "disagree": 0}, "on_each_pair's_order": {"agree": 10, "disagree": 0}, "mean_difference": 0.112, "mean_absolute_difference_as_percent_of_the_mean_size": 7.7, "mean_absolute_difference_in_changes_between_members_as_percent_of_their_mean_size": 17.1}, "rev-vdW-DF2 against r²SCAN+rVV10": {"on_each_member's_sign": {"agree": 5, "disagree": 0}, "on_each_pair's_order": {"agree": 10, "disagree": 0}, "mean_difference": -0.124, "mean_absolute_difference_as_percent_of_the_mean_size": 8.5, "mean_absolute_difference_in_changes_between_members_as_percent_of_their_mean_size": 6.1}, "CCSD(T) on a cluster against r²SCAN+rVV10": {"on_each_member's_sign": {"agree": 5, "disagree": 0}, "on_each_pair's_order": {"agree": 10, "disagree": 0}, "mean_difference": 0.358, "mean_absolute_difference_as_percent_of_the_mean_size": 24.6, "mean_absolute_difference_in_changes_between_members_as_percent_of_their_mean_size": 16.5}, "RPBE against r²SCAN+rVV10": {"on_each_member's_sign": {"agree": 5, "disagree": 0}, "on_each_pair's_order": {"agree": 9, "disagree": 0, "too_close_to_tell": 1}, "mean_difference": 0.158, "mean_absolute_difference_as_percent_of_the_mean_size": 10.8, "mean_absolute_difference_in_changes_between_members_as_percent_of_their_mean_size": 29.9}, "ωB97M-V on a cluster against r²SCAN+rVV10": {"on_each_member's_sign": {"agree": 5, "disagree": 0}, "on_each_pair's_order": {"agree": 10, "disagree": 0}, "mean_difference": 0.22, "mean_absolute_difference_as_percent_of_the_mean_size": 15.1, "mean_absolute_difference_in_changes_between_members_as_percent_of_their_mean_size": 7.3}}}, {"quantity": "the saddle's energy from the gas, in eV", "methods_and_checks": [{"for": ["Br₂", "Cl₂", "F₂"], "about": "Plane-wave PAW DFT on slabs in VASP 6.6.1, with no zero-point terms. A learned potential proposed the structures, r²SCAN+rVV10 converged them, and any other method is a single point on those. Where 17 saddles from the same search were set against experiments, mostly for small molecules on silicon and metals, r²SCAN+rVV10's energy from the gas was off by 0.38 eV on average (70% of their mean size), and too low in 16. Against seven measured activation energies of eliminations from silanes, halodisilanes and germanes in the gas, r²SCAN+rVV10 with zero-point terms was off by 0.18 eV on average (8%), and missed our mark on the changes between like reactions (0.28 eV off, or about 100% of their mean size). On those molecules ωB97M-V (7%) and CCSD(T) (5%) met our marks. The highest step of one atom's removal didn't predict the measured activation energies of eight whole etches of Si and SiO₂, and missed our mark. Three of those, all by halogens or their atoms, had a stage for which no path to a stable product was found, and the other five were off by 0.8 eV on average (about 80%). These checks, and any counts of repeated searches, are from calculations in our DFT code, another code. The quickest 26 of 28 steps that were searched afresh in both codes had the same sort of outcome, though in one a search found only a part of the path. Their r²SCAN+rVV10 barriers and other energies differed by a mean 0.018 eV (under 2%), and by at most 0.05 eV but for two reaction energies (0.13 and 0.28 eV), whose searches probably found different products. The other 2 weren't compared. RPBE has no dispersion term, so can put a state that dispersion binds, as it does a large adsorbed molecule, far too high. The methods' agreement is therefore also counted without it."}, {"for": ["HBr", "HCl", "HF", "H₂O", "MeOH"], "about": "Plane-wave PAW DFT on slabs in VASP 6.6.1, with no zero-point terms. A learned potential proposed the structures, r²SCAN+rVV10 converged them, and any other method is a single point on those. Where 17 saddles from the same search were set against experiments, mostly for small molecules on silicon and metals, r²SCAN+rVV10's energy from the gas was off by 0.38 eV on average (70% of their mean size), and too low in 16. Against seven measured activation energies of eliminations from silanes, halodisilanes and germanes in the gas, r²SCAN+rVV10 with zero-point terms was off by 0.18 eV on average (8%), and missed our mark on the changes between like reactions (0.28 eV off, or about 100% of their mean size). On those molecules ωB97M-V (7%) and CCSD(T) (5%) met our marks. The highest step of one atom's removal didn't predict the measured activation energies of eight whole etches of Si and SiO₂, and missed our mark. Three of those, all by halogens or their atoms, had a stage for which no path to a stable product was found, and the other five were off by 0.8 eV on average (about 80%). These checks, and any counts of repeated searches, are from calculations in our DFT code, another code. The quickest 26 of 28 steps that were searched afresh in both codes had the same sort of outcome, though in one a search found only a part of the path. Their r²SCAN+rVV10 barriers and other energies differed by a mean 0.018 eV (under 2%), and by at most 0.05 eV but for two reaction energies (0.13 and 0.28 eV), whose searches probably found different products. The other 2 weren't compared. RPBE has no dispersion term, so can put a state that dispersion binds, as it does a large adsorbed molecule, far too high. The methods' agreement is therefore also counted without it. A value “on a cluster” is a hybrid's on the slab, corrected to the named method on a cluster that is cut from it, and so isn't independent of that hybrid's."}], "members": [{"member": "Br₂", "note": "No path was found."}, {"member": "Cl₂", "note": "No path was found."}, {"member": "F₂", "note": "No path was found. A search for the etchant's first reaction there has a record of its own."}, {"member": "HBr", "r²SCAN+rVV10": 0.97, "CCSD(T) on a cluster": 1.3, "HSE06-D3(BJ)": 0.99, "rev-vdW-DF2": 0.81, "RPBE": 1.19, "ωB97M-V on a cluster": 1.17}, {"member": "HCl", "note": "Its own record lists a doubt.", "r²SCAN+rVV10": 1.16, "CCSD(T) on a cluster": 1.52, "HSE06-D3(BJ)": 1.21, "rev-vdW-DF2": 1.02, "RPBE": 1.47, "ωB97M-V on a cluster": 1.38}, {"member": "HF", "r²SCAN+rVV10": 1.24, "CCSD(T) on a cluster": 1.72, "HSE06-D3(BJ)": 1.45, "rev-vdW-DF2": 1.14, "RPBE": 1.51, "ωB97M-V on a cluster": 1.51}, {"member": "H₂O", "r²SCAN+rVV10": 1.61, "CCSD(T) on a cluster": 2.01, "HSE06-D3(BJ)": 1.74, "rev-vdW-DF2": 1.51, "RPBE": 1.95, "ωB97M-V on a cluster": 1.87}, {"member": "MeOH", "r²SCAN+rVV10": 1.48, "CCSD(T) on a cluster": 1.81, "HSE06-D3(BJ)": 1.6, "rev-vdW-DF2": 1.37, "RPBE": 1.98, "ωB97M-V on a cluster": 1.72}], "agreement": {"margin": 0.03, "all methods but CCSD(T) on a cluster and RPBE and ωB97M-V on a cluster": {"on_each_member's_sign": {"agree": 5, "disagree": 0}, "on_each_pair's_order": {"agree": 10, "disagree": 0}}, "all methods": {"on_each_member's_sign": {"agree": 5, "disagree": 0}, "on_each_pair's_order": {"agree": 9, "disagree": 0, "too_close_to_tell": 1}}, "HSE06-D3(BJ) against r²SCAN+rVV10": {"on_each_member's_sign": {"agree": 5, "disagree": 0}, "on_each_pair's_order": {"agree": 10, "disagree": 0}, "mean_difference": 0.106, "mean_absolute_difference_as_percent_of_the_mean_size": 8.2, "mean_absolute_difference_in_changes_between_members_as_percent_of_their_mean_size": 28.7}, "rev-vdW-DF2 against r²SCAN+rVV10": {"on_each_member's_sign": {"agree": 5, "disagree": 0}, "on_each_pair's_order": {"agree": 10, "disagree": 0}, "mean_difference": -0.122, "mean_absolute_difference_as_percent_of_the_mean_size": 9.4, "mean_absolute_difference_in_changes_between_members_as_percent_of_their_mean_size": 10.0}, "CCSD(T) on a cluster against r²SCAN+rVV10": {"on_each_member's_sign": {"agree": 5, "disagree": 0}, "on_each_pair's_order": {"agree": 10, "disagree": 0}, "mean_difference": 0.38, "mean_absolute_difference_as_percent_of_the_mean_size": 29.4, "mean_absolute_difference_in_changes_between_members_as_percent_of_their_mean_size": 23.1}, "RPBE against r²SCAN+rVV10": {"on_each_member's_sign": {"agree": 5, "disagree": 0}, "on_each_pair's_order": {"agree": 9, "disagree": 0, "too_close_to_tell": 1}, "mean_difference": 0.328, "mean_absolute_difference_as_percent_of_the_mean_size": 25.4, "mean_absolute_difference_in_changes_between_members_as_percent_of_their_mean_size": 39.4}, "ωB97M-V on a cluster against r²SCAN+rVV10": {"on_each_member's_sign": {"agree": 5, "disagree": 0}, "on_each_pair's_order": {"agree": 10, "disagree": 0}, "mean_difference": 0.238, "mean_absolute_difference_as_percent_of_the_mean_size": 18.4, "mean_absolute_difference_in_changes_between_members_as_percent_of_their_mean_size": 11.3}}}, {"quantity": "the adsorption energy, in eV", "methods_and_checks": [{"for": ["Br₂"], "about": "Plane-wave PAW DFT on slabs in VASP 6.6.1, with no zero-point terms. A learned potential proposed the structures, r²SCAN+rVV10 converged them, and any other method is a single point on those. Where 17 saddles from the same search were set against experiments, mostly for small molecules on silicon and metals, r²SCAN+rVV10's energy from the gas was off by 0.38 eV on average (70% of their mean size), and too low in 16. Against seven measured activation energies of eliminations from silanes, halodisilanes and germanes in the gas, r²SCAN+rVV10 with zero-point terms was off by 0.18 eV on average (8%), and missed our mark on the changes between like reactions (0.28 eV off, or about 100% of their mean size). On those molecules ωB97M-V (7%) and CCSD(T) (5%) met our marks. The highest step of one atom's removal didn't predict the measured activation energies of eight whole etches of Si and SiO₂, and missed our mark. Three of those, all by halogens or their atoms, had a stage for which no path to a stable product was found, and the other five were off by 0.8 eV on average (about 80%). These checks, and any counts of repeated searches, are from calculations in our DFT code, another code. The quickest 26 of 28 steps that were searched afresh in both codes had the same sort of outcome, though in one a search found only a part of the path. Their r²SCAN+rVV10 barriers and other energies differed by a mean 0.018 eV (under 2%), and by at most 0.05 eV but for two reaction energies (0.13 and 0.28 eV), whose searches probably found different products. The other 2 weren't compared. RPBE has no dispersion term, so can put a state that dispersion binds, as it does a large adsorbed molecule, far too high. The methods' agreement is therefore also counted without it."}, {"for": ["HBr", "HCl", "HF", "H₂O", "MeOH"], "about": "Plane-wave PAW DFT on slabs in VASP 6.6.1, with no zero-point terms. A learned potential proposed the structures, r²SCAN+rVV10 converged them, and any other method is a single point on those. Where 17 saddles from the same search were set against experiments, mostly for small molecules on silicon and metals, r²SCAN+rVV10's energy from the gas was off by 0.38 eV on average (70% of their mean size), and too low in 16. Against seven measured activation energies of eliminations from silanes, halodisilanes and germanes in the gas, r²SCAN+rVV10 with zero-point terms was off by 0.18 eV on average (8%), and missed our mark on the changes between like reactions (0.28 eV off, or about 100% of their mean size). On those molecules ωB97M-V (7%) and CCSD(T) (5%) met our marks. The highest step of one atom's removal didn't predict the measured activation energies of eight whole etches of Si and SiO₂, and missed our mark. Three of those, all by halogens or their atoms, had a stage for which no path to a stable product was found, and the other five were off by 0.8 eV on average (about 80%). These checks, and any counts of repeated searches, are from calculations in our DFT code, another code. The quickest 26 of 28 steps that were searched afresh in both codes had the same sort of outcome, though in one a search found only a part of the path. Their r²SCAN+rVV10 barriers and other energies differed by a mean 0.018 eV (under 2%), and by at most 0.05 eV but for two reaction energies (0.13 and 0.28 eV), whose searches probably found different products. The other 2 weren't compared. RPBE has no dispersion term, so can put a state that dispersion binds, as it does a large adsorbed molecule, far too high. The methods' agreement is therefore also counted without it. A value “on a cluster” is a hybrid's on the slab, corrected to the named method on a cluster that is cut from it, and so isn't independent of that hybrid's."}], "members": [{"member": "Br₂", "note": "Its own record lists a doubt.", "r²SCAN+rVV10": -0.37, "HSE06-D3(BJ)": -0.39, "rev-vdW-DF2": -0.42, "RPBE": -0.03}, {"member": "HBr", "r²SCAN+rVV10": -0.16, "CCSD(T) on a cluster": -0.16, "HSE06-D3(BJ)": -0.22, "rev-vdW-DF2": -0.17, "RPBE": 0.05, "ωB97M-V on a cluster": -0.15}, {"member": "HCl", "note": "Its own record lists a doubt.", "r²SCAN+rVV10": -0.15, "CCSD(T) on a cluster": -0.14, "HSE06-D3(BJ)": -0.18, "rev-vdW-DF2": -0.16, "RPBE": 0.03, "ωB97M-V on a cluster": -0.14}, {"member": "HF", "r²SCAN+rVV10": -0.15, "CCSD(T) on a cluster": -0.09, "HSE06-D3(BJ)": -0.14, "rev-vdW-DF2": -0.14, "RPBE": -0.01, "ωB97M-V on a cluster": -0.11}, {"member": "H₂O", "r²SCAN+rVV10": -0.15, "CCSD(T) on a cluster": -0.12, "HSE06-D3(BJ)": -0.13, "rev-vdW-DF2": -0.13, "RPBE": 0.05, "ωB97M-V on a cluster": -0.12}, {"member": "MeOH", "r²SCAN+rVV10": -0.23, "CCSD(T) on a cluster": -0.21, "HSE06-D3(BJ)": -0.21, "rev-vdW-DF2": -0.22, "RPBE": 0.08, "ωB97M-V on a cluster": -0.22}], "agreement": {"margin": 0.03, "all methods but RPBE and CCSD(T) on a cluster and ωB97M-V on a cluster": {"on_each_member's_sign": {"agree": 6, "disagree": 0}, "on_each_pair's_order": {"agree": 7, "disagree": 0, "too_close_to_tell": 8}}, "all methods": {"on_each_member's_sign": {"agree": 0, "disagree": 3, "too_close_to_tell": 3}, "on_each_pair's_order": {"agree": 4, "disagree": 4, "too_close_to_tell": 7}}, "HSE06-D3(BJ) against r²SCAN+rVV10": {"on_each_member's_sign": {"agree": 6, "disagree": 0}, "on_each_pair's_order": {"agree": 7, "disagree": 0, "too_close_to_tell": 8}, "mean_difference": -0.01, "mean_absolute_difference_as_percent_of_the_mean_size": 13.2, "mean_absolute_difference_in_changes_between_members_as_percent_of_their_mean_size": 43.0}, "rev-vdW-DF2 against r²SCAN+rVV10": {"on_each_member's_sign": {"agree": 6, "disagree": 0}, "on_each_pair's_order": {"agree": 9, "disagree": 0, "too_close_to_tell": 6}, "mean_difference": -0.005, "mean_absolute_difference_as_percent_of_the_mean_size": 9.1, "mean_absolute_difference_in_changes_between_members_as_percent_of_their_mean_size": 31.9}, "RPBE against r²SCAN+rVV10": {"on_each_member's_sign": {"agree": 0, "disagree": 3, "too_close_to_tell": 3}, "on_each_pair's_order": {"agree": 4, "disagree": 2, "too_close_to_tell": 9}, "mean_difference": 0.23, "mean_absolute_difference_as_percent_of_the_mean_size": 114.0, "mean_absolute_difference_in_changes_between_members_as_percent_of_their_mean_size": 103.7}, "CCSD(T) on a cluster against r²SCAN+rVV10": {"on_each_member's_sign": {"agree": 5, "disagree": 0}, "on_each_pair's_order": {"agree": 4, "disagree": 0, "too_close_to_tell": 6}, "mean_difference": 0.024, "mean_absolute_difference_as_percent_of_the_mean_size": 14.3, "mean_absolute_difference_in_changes_between_members_as_percent_of_their_mean_size": 82.4}, "ωB97M-V on a cluster against r²SCAN+rVV10": {"on_each_member's_sign": {"agree": 5, "disagree": 0}, "on_each_pair's_order": {"agree": 4, "disagree": 0, "too_close_to_tell": 6}, "mean_difference": 0.02, "mean_absolute_difference_as_percent_of_the_mean_size": 11.9, "mean_absolute_difference_in_changes_between_members_as_percent_of_their_mean_size": 47.1}}}, {"quantity": "the reaction energy, in eV", "methods_and_checks": [{"for": ["Br₂", "Cl₂", "F₂"], "about": "Plane-wave PAW DFT on slabs in VASP 6.6.1, with no zero-point terms. A learned potential proposed the structures, r²SCAN+rVV10 converged them, and any other method is a single point on those. Where 17 saddles from the same search were set against experiments, mostly for small molecules on silicon and metals, r²SCAN+rVV10's energy from the gas was off by 0.38 eV on average (70% of their mean size), and too low in 16. Against seven measured activation energies of eliminations from silanes, halodisilanes and germanes in the gas, r²SCAN+rVV10 with zero-point terms was off by 0.18 eV on average (8%), and missed our mark on the changes between like reactions (0.28 eV off, or about 100% of their mean size). On those molecules ωB97M-V (7%) and CCSD(T) (5%) met our marks. The highest step of one atom's removal didn't predict the measured activation energies of eight whole etches of Si and SiO₂, and missed our mark. Three of those, all by halogens or their atoms, had a stage for which no path to a stable product was found, and the other five were off by 0.8 eV on average (about 80%). These checks, and any counts of repeated searches, are from calculations in our DFT code, another code. The quickest 26 of 28 steps that were searched afresh in both codes had the same sort of outcome, though in one a search found only a part of the path. Their r²SCAN+rVV10 barriers and other energies differed by a mean 0.018 eV (under 2%), and by at most 0.05 eV but for two reaction energies (0.13 and 0.28 eV), whose searches probably found different products. The other 2 weren't compared. RPBE has no dispersion term, so can put a state that dispersion binds, as it does a large adsorbed molecule, far too high. The methods' agreement is therefore also counted without it."}, {"for": ["HBr", "HCl", "HF", "H₂O", "MeOH"], "about": "Plane-wave PAW DFT on slabs in VASP 6.6.1, with no zero-point terms. A learned potential proposed the structures, r²SCAN+rVV10 converged them, and any other method is a single point on those. Where 17 saddles from the same search were set against experiments, mostly for small molecules on silicon and metals, r²SCAN+rVV10's energy from the gas was off by 0.38 eV on average (70% of their mean size), and too low in 16. Against seven measured activation energies of eliminations from silanes, halodisilanes and germanes in the gas, r²SCAN+rVV10 with zero-point terms was off by 0.18 eV on average (8%), and missed our mark on the changes between like reactions (0.28 eV off, or about 100% of their mean size). On those molecules ωB97M-V (7%) and CCSD(T) (5%) met our marks. The highest step of one atom's removal didn't predict the measured activation energies of eight whole etches of Si and SiO₂, and missed our mark. Three of those, all by halogens or their atoms, had a stage for which no path to a stable product was found, and the other five were off by 0.8 eV on average (about 80%). These checks, and any counts of repeated searches, are from calculations in our DFT code, another code. The quickest 26 of 28 steps that were searched afresh in both codes had the same sort of outcome, though in one a search found only a part of the path. Their r²SCAN+rVV10 barriers and other energies differed by a mean 0.018 eV (under 2%), and by at most 0.05 eV but for two reaction energies (0.13 and 0.28 eV), whose searches probably found different products. The other 2 weren't compared. RPBE has no dispersion term, so can put a state that dispersion binds, as it does a large adsorbed molecule, far too high. The methods' agreement is therefore also counted without it. A value “on a cluster” is a hybrid's on the slab, corrected to the named method on a cluster that is cut from it, and so isn't independent of that hybrid's."}], "members": [{"member": "Br₂", "note": "Its own record lists a doubt.", "r²SCAN+rVV10": -1.97, "HSE06-D3(BJ)": -2.0, "rev-vdW-DF2": -1.82, "RPBE": -1.57}, {"member": "Cl₂", "note": "Its own record lists a doubt.", "r²SCAN+rVV10": -2.66, "HSE06-D3(BJ)": -2.64, "rev-vdW-DF2": -2.49, "RPBE": -2.31}, {"member": "F₂", "note": "Its own record lists a doubt. A search for the etchant's first reaction there has a record of its own.", "r²SCAN+rVV10": -6.06, "HSE06-D3(BJ)": -6.06, "rev-vdW-DF2": -5.87, "RPBE": -5.74}, {"member": "HBr", "r²SCAN+rVV10": -0.9, "CCSD(T) on a cluster": -0.86, "HSE06-D3(BJ)": -0.92, "rev-vdW-DF2": -0.95, "RPBE": -0.61, "ωB97M-V on a cluster": -0.88}, {"member": "HCl", "note": "Its own record lists a doubt.", "r²SCAN+rVV10": -0.73, "CCSD(T) on a cluster": -0.65, "HSE06-D3(BJ)": -0.69, "rev-vdW-DF2": -0.76, "RPBE": -0.47, "ωB97M-V on a cluster": -0.68}, {"member": "HF", "r²SCAN+rVV10": -0.42, "CCSD(T) on a cluster": -0.25, "HSE06-D3(BJ)": -0.23, "rev-vdW-DF2": -0.44, "RPBE": -0.33, "ωB97M-V on a cluster": -0.32}, {"member": "H₂O", "r²SCAN+rVV10": -0.05, "CCSD(T) on a cluster": 0.04, "HSE06-D3(BJ)": 0.08, "rev-vdW-DF2": -0.09, "RPBE": 0.11, "ωB97M-V on a cluster": 0.03}, {"member": "MeOH", "r²SCAN+rVV10": -0.16, "CCSD(T) on a cluster": -0.1, "HSE06-D3(BJ)": -0.02, "rev-vdW-DF2": -0.23, "RPBE": 0.14, "ωB97M-V on a cluster": -0.08}], "agreement": {"margin": 0.03, "all methods but RPBE and CCSD(T) on a cluster and ωB97M-V on a cluster": {"on_each_member's_sign": {"agree": 6, "disagree": 1, "too_close_to_tell": 1}, "on_each_pair's_order": {"agree": 28, "disagree": 0}}, "all methods": {"on_each_member's_sign": {"agree": 6, "disagree": 2}, "on_each_pair's_order": {"agree": 27, "disagree": 0, "too_close_to_tell": 1}}, "HSE06-D3(BJ) against r²SCAN+rVV10": {"on_each_member's_sign": {"agree": 6, "disagree": 1, "too_close_to_tell": 1}, "on_each_pair's_order": {"agree": 28, "disagree": 0}, "mean_difference": 0.0587, "mean_absolute_difference_as_percent_of_the_mean_size": 4.4, "mean_absolute_difference_in_changes_between_members_as_percent_of_their_mean_size": 4.6}, "rev-vdW-DF2 against r²SCAN+rVV10": {"on_each_member's_sign": {"agree": 8, "disagree": 0}, "on_each_pair's_order": {"agree": 28, "disagree": 0}, "mean_difference": 0.0375, "mean_absolute_difference_as_percent_of_the_mean_size": 5.6, "mean_absolute_difference_in_changes_between_members_as_percent_of_their_mean_size": 5.9}, "RPBE against r²SCAN+rVV10": {"on_each_member's_sign": {"agree": 6, "disagree": 2}, "on_each_pair's_order": {"agree": 27, "disagree": 0, "too_close_to_tell": 1}, "mean_difference": 0.271, "mean_absolute_difference_as_percent_of_the_mean_size": 16.8, "mean_absolute_difference_in_changes_between_members_as_percent_of_their_mean_size": 5.6}, "CCSD(T) on a cluster against r²SCAN+rVV10": {"on_each_member's_sign": {"agree": 4, "disagree": 1}, "on_each_pair's_order": {"agree": 10, "disagree": 0}, "mean_difference": 0.088, "mean_absolute_difference_as_percent_of_the_mean_size": 19.5, "mean_absolute_difference_in_changes_between_members_as_percent_of_their_mean_size": 12.8}, "ωB97M-V on a cluster against r²SCAN+rVV10": {"on_each_member's_sign": {"agree": 4, "disagree": 0, "too_close_to_tell": 1}, "on_each_pair's_order": {"agree": 10, "disagree": 0}, "mean_difference": 0.066, "mean_absolute_difference_as_percent_of_the_mean_size": 14.6, "mean_absolute_difference_in_changes_between_members_as_percent_of_their_mean_size": 8.4}}}]}